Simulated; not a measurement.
{"formula": "YbZn", "space_group": "Pm-3m", "property": "surface energy and work function", "of": {"face": "(1 1 1)", "terminations": ["Yb, with Zn at 1.02 Å beneath it as cut", "Zn, with Yb at 1.02 Å beneath it as cut"]}, "method": {"name": "r²SCAN on a slab", "program": "dft", "known_error": "In our r²SCAN tests, work functions were 0.2 eV too low on average and up to 0.7 (37 faces of 16 crystals), and five elements' mean surface energies within 21% of measurement; compounds' are untested."}, "notes": ["The surface stress is rough: in our test on one face of a metal, it went from 0.8 to 1.9 N/m with the mesh and the thickness.", "The cut breaks 27.6 Yb–Zn (3.07 Å) and 13.8 Yb–Yb (3.54 Å) bonds per nm², for the two new faces together.", "The slab's two sides differ, so its energy and stress are their means, and any pair of numbers is in the order of the terminations.", "The slab is bare and stoichiometric. A learned potential (PET-OMat) chose its cut and starting positions, from which r²SCAN relaxed it, with its middle held. A reconstruction may have been missed, and no other thickness was tried.", "The values leave out spin–orbit coupling.", "The remaining notes are on the crystal's structure and ground state.", "r²SCAN binds trivalent Yb too weakly, by about 0.6 eV for each Yb atom beyond its usual error, and divalent YbCl₂ by 0.4, in our tests against measurement. It also puts Yb's filled 4f levels too high, which narrows the gap of a compound of divalent Yb or closes it."], "caution": "The crystal's structure or ground state is in some doubt; see the notes after the results.", "values": {"mean_surface_energy_J_per_m2": 1.07, "work_function_eV": [2.56, 3.42], "mean_tensile_surface_stress_averaged_over_directions_N_per_m": 0.5, "outer_atoms_move_out_from_slab_middle_A": [{"Yb": 0.04}, {"Zn": -0.36}]}, "structure": {"cell": {"a": 3.545}, "sites": [["Yb", "1a", 0, 0, 0], ["Zn", "1b", 0.5, 0.5, 0.5]], "relaxed_in": "r²SCAN", "starting_structure": "a measured one from the Crystallography Open Database", "slab": {"atoms": 16, "thickness_A": 16.4, "surface_cell": {"a": 5.01, "b": 5.01, "gamma": 60.0}}}, "ground_state": {"method": "r²SCAN", "program": "dft", "energy_above_hull_meV_per_atom": 0, "magnetic_order": "none"}, "notes_on_the_results": {"notes": ["Another cut of this face gives 1.07 J/m².", "The remaining notes are on the crystal's structure and ground state.", "Its volume ends 7% smaller than in the measured structure from which it began, which is beyond the usual error.", "Learned potentials relaxed some other structures of this formula and put them higher, and DFT didn't calculate them, so one may still be lower.", "Spin–orbit coupling takes the ground state's density of states at the Fermi level from 0.87 to 1.59 per eV per atom. So large a change may come from a sharp peak, and is then unreliable."]}, "run_times": {"this_property": ["The learned potential PET-OMat, first guess at the structure, which DFT may not use (2 atoms): 7 s on 4 vCPUs (AMD EPYC).", "The learned potential PET-OMat, screening and relaxations of candidate slabs, 3 runs (at most 112 atoms): from 17 s (1 face) to 38 s (7 faces) on 16 vCPUs (AMD EPYC), summing to 78 s.", "r²SCAN relaxation in a fixed cell, 3 runs (cell with vacuum): from 17 s (12 atoms, 88 k-points, 4 steps) to 73 s (32 atoms, 40 k-points, 5 steps) on 16 vCPUs (AMD EPYC), summing to 1.8 min.", "r²SCAN relaxation in a fixed cell (8 atoms, 121 k-points, cell with vacuum, 4 steps): 34 s on 4 vCPUs (AMD EPYC).", "r²SCAN single point, 3 runs (cell with vacuum): from 18 s (12 atoms, 176 k-points) to 70 s (32 atoms, 77 k-points) on 16 vCPUs (AMD EPYC), summing to 1.8 min.", "r²SCAN single point, 5 runs: from 11 s (2 atoms, 4,864 k-points) to 60 s (4 atoms, 2,464 k-points) on 4 vCPUs (AMD EPYC), summing to 2.6 min.", "Together these used 91 vCPU-minutes.", "These runs were for 4 cuts of its faces together."]}}